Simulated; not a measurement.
{"material": "Sc₅Si₃ on AlN(000-1)", "family": "contacts to nitride semiconductors", "design": {"semiconductor": "AlN", "face": "(000-1)", "contact": "Sc5Si3"}, "name": "Sc₅Si₃ on AlN(000-1)", "semiconductor": "AlN", "semiconductor_face": "(000-1)", "contact": "Sc5Si3", "contact_structure": "Mn₅Si₃ type", "contact_space_group": "P6_3/mcm", "spin": "none, so any magnetic order is left out", "terminating_element": null, "segregated_element": null, "method": "Periodic cells of alternating semiconductor and contact, each with two interfaces and its own orientation of the contact, which takes the strain. The learned potential PET-MAD chose each cell's endings and arrangement. Our DFT code then relaxed all but the semiconductor's middle in r²SCAN (PAW, 480 eV). A barrier joins r²SCAN's Fermi level to the bulk's HSE06 band edges through the electrostatic potential in that middle, with spin–orbit coupling in the valence edge. It is the named face's, and the interface energy is the mean of that face's and the opposite one's. The interface energy is against the bulk semiconductor and the strained contact, whose strain energy is the learned potential's, at the chemical potentials given, which are in the middle of any range that is left free, and against the pure element for any added atoms. That with no reservoir has each cell at the potentials that favour it least, of those that the two crystals allow. A relaxation has settled once its forces are under 0.12 eV/Å and the next step promises under 0.03 eV, or once they are under 0.35 eV/Å and two steps have gained under 0.03 eV.", "check_against_measurements": {"summary": "This method failed its comparison with measurements on such contacts. Against published electron barriers of 13 contacts on GaN and AlN, it was 1.16 eV off (root mean square), though studies of n-type and p-type layers differ by more than that among themselves. Within one study, the difference between two contacts was 1.00 eV off, which is worse than the 0.42 eV of predicting none. AlGaN₂, BN, most compounds and interface energies are unchecked. That comparison came before the search was made to favour stoichiometric faces, and a rerun of most of its cases was still worse than predicting none. The calculated gaps of GaN and AlN are 3.15 and 5.61 eV, against a measured 3.43 (Liu et al., MRS Proceedings) and 6.02 (Physical Review B 82, 075208, 2010). So these values are this method's, and aren't known to be a real contact's.", "properties": {}}, "notes": ["on this polar face the barrier is rough, as the potential's slope in the semiconductor's middle is followed in a straight line to the face", "every interface is clean and at 0 K; the search lets the outer 3 to 4 Å of each crystal mix, which for a reactive metal can take up most or all of the contact, as that may be only 11 Å thick", "the search is short and can miss the lowest arrangement, and the barriers have no image lowering or band bending", "the k-mesh is shifted to leave out the zone's centre, so states at a band's very edge aren't sampled; a negative barrier means that the Fermi level lies in the band, and its size is rough", "VASP supplied the band edges' small steps from the k-mesh to the true extrema, and the spin–orbit shift", "in choosing the cells, any more or less N than a stoichiometric face has was priced at whichever end of the semiconductor's range of chemical potentials favours it least", "the search could add or remove outer atoms, so the element that meets the contact needn't be the one that usually ends this face"], "caution": "Some of these results are doubtful; see the notes after them.", "electron_barrier_eV": 2.63, "hole_barrier_eV": 2.98, "hse06_band_gap_eV": 5.61, "interface_energy_J_per_m2": 1.59, "interface_energy_with_no_reservoir_J_per_m2": 1.69, "values_are": "means over the cells", "cells_without_a_result": 0, "barrier_standard_error_eV": 0.27, "barrier_standard_error_is": "from the 0.27 eV by which such a contact's cells usually scatter", "chemical_potentials_against_the_elements_eV": {"Al": -1.63, "N": -1.63, "Sc": -0.67, "Si": -1.11}, "cells": [{"contact_face": "(0001)", "contact_strains_percent": [4.2, 4.2], "area_angstrom2": 58.5, "formula": "Al63N63Sc31Si18", "electron_barrier_eV": 2.63, "hole_barrier_eV": 2.98, "interface_energy_J_per_m2": 1.59, "rough_electron_barrier_at_the_opposite_face_eV": 2.19, "k_mesh": [4, 4, 1], "largest_force_eV_per_angstrom": 0.096, "relaxation_settled": true, "thickest_mixed_layer_angstrom": 2.5, "contact_atoms": 49, "contact_atoms_over_3.6_angstrom_from_the_semiconductors": 33, "structure_from_the_learned_potential": {"lattice_angstrom": [[6.212, 5.38, 0.0], [-7.765, 2.69, 0.0], [-0.535, -2.625, 40.443]], "species": ["Sc", "Sc", "Sc", "Si", "Si", "Si", "Sc", "Sc", "Al", "Sc", "Sc", "Si", "Si", "Si", "Sc", "Al", "Al", "Al", "Al", "Al", "Al", "N", "N", "N", "N", "N", "N", "N", "Al", "Al", "Al", "Al", "Al", "Al", "Al", "N", "N", "N", "N", "N", "N", "N", "Al", "Al", "Al", "Al", "Al", "Al", "Al", "N", "N", "N", "N", "N", "N", "N", "Al", "Al", "Al", "Al", "Al", "Al", "Al", "N", "N", "N", "N", "N", "N", "N", "Al", "Al", "Al", "Al", "Al", "Al", "Al", "N", "N", "N", "N", "N", "N", "N", "Al", "Al", "Al", "Al", "Al", "Al", "Al", "N", "N", "N", "N", "N", "N", "N", "Al", "Al", "Al", "Al", "Al", "Al", "Al", "N", "N", "N", "N", "N", "N", "N", "Al", "Al", "Al", "Al", "Al", "Al", "Al", "N", "N", "N", "N", "N", "N", "N", "Al", "Al", "Al", "Al", "Al", "Al", "Al", "N", "N", "N", "N", "N", "N", "N", "Sc", "Sc", "Sc", "Sc", "Si", "Si", "Si", "Sc", "Sc", "Sc", "Sc", "Sc", "Sc", "Si", "Si", "Si", "Sc", "Sc", "Sc", "Si", "Sc", "Si", "Si", "Sc", "Sc", "Sc", "Sc", "Sc", "Sc", "Si", "Si", "Si", "Sc", "Sc", "Sc"], "cartesian_positions_angstrom": [[0.238, 0.798, -15.383], [2.908, 5.44, -15.358], [-2.524, 5.427, -15.317], [0.136, 6.427, -15.341], [-1.95, 2.521, -15.301], [2.455, 2.672, -15.272], [-4.443, 2.901, -13.706], [0.155, 3.946, -13.678], [-1.22, 6.956, -13.046], [-1.645, 1.204, -12.731], [3.284, 3.386, -12.655], [2.024, 5.747, -12.667], [1.077, 1.451, -12.667], [-2.314, 4.342, -12.465], [-0.015, 5.396, -10.584], [-7.732, 2.7, -10.333], [3.074, 5.391, -10.307], [1.496, 2.6, -10.268], [-1.583, 2.785, -10.191], [-4.634, 2.688, -10.118], [-3.044, 5.335, -10.172], [-1.555, 0.936, -9.835], [3.092, 3.545, -9.835], [0.015, 3.527, -9.654], [1.602, 6.302, -9.621], [-6.197, 3.546, -9.613], [-1.606, 6.348, -9.621], [-3.125, 3.583, -9.539], [-1.549, 0.9, -7.789], [3.107, 3.578, -7.781], [0.007, 3.594, -7.746], [1.544, 6.267, -7.728], [-1.545, 6.294, -7.737], [-6.215, 3.58, -7.701], [-3.113, 3.58, -7.65], [3.121, 5.367, -7.227], [1.567, 2.698, -7.192], [-1.541, 2.675, -7.182], [-3.111, 5.395, -7.183], [-0.018, 0.016, -7.176], [-0.006, 5.376, -7.166], [-4.669, 2.675, -7.142], [-4.663, 2.683, -5.239], [-3.106, 5.39, -5.259], [-1.544, 2.68, -5.258], [-0.001, 5.377, -5.255], [-0.008, 0.005, -5.259], [1.559, 2.695, -5.264], [3.112, 5.375, -5.279], [-6.217, 3.59, -4.692], [3.107, 3.59, -4.692], [-3.101, 3.588, -4.701], [-1.553, 6.28, -4.691], [-1.56, 0.893, -4.689], [0.002, 3.582, -4.692], [1.559, 6.266, -4.693], [-6.212, 3.586, -2.781], [3.106, 3.586, -2.781], [-3.106, 3.586, -2.781], [-1.553, 6.276, -2.781], [-1.553, 0.897, -2.781], [0.0, 3.586, -2.781], [1.553, 6.276, -2.781], [-4.659, 2.69, -2.193], [-3.106, 5.38, -2.193], [-1.553, 2.69, -2.193], [0.0, 5.38, -2.193], [0.0, 0.0, -2.193], [1.553, 2.69, -2.193], [3.106, 5.38, -2.193], [-4.659, 2.69, -0.294], [-3.106, 5.38, -0.294], [-1.553, 2.69, -0.294], [0.0, 5.38, -0.294], [0.0, 0.0, -0.294], [1.553, 2.69, -0.294], [3.106, 5.38, -0.294], [-6.212, 3.586, 0.294], [3.106, 3.586, 0.294], [-3.106, 3.586, 0.294], [-1.553, 6.276, 0.294], [-1.553, 0.897, 0.294], [0.0, 3.586, 0.294], [1.553, 6.276, 0.294], [-6.212, 3.586, 2.193], [3.106, 3.586, 2.193], [-3.106, 3.586, 2.193], [-1.553, 6.276, 2.193], [-1.553, 0.897, 2.193], [0.0, 3.586, 2.193], [1.553, 6.276, 2.193], [-4.659, 2.69, 2.781], [-3.106, 5.38, 2.781], [-1.553, 2.69, 2.781], [0.0, 5.38, 2.781], [0.0, 0.0, 2.781], [1.553, 2.69, 2.781], [3.106, 5.38, 2.781], [-4.657, 2.684, 4.671], [-3.104, 5.378, 4.666], [-1.557, 2.691, 4.669], [0.003, 5.382, 4.664], [-0.001, 0.002, 4.666], [1.554, 2.69, 4.671], [3.111, 5.384, 4.671], [-6.211, 3.58, 5.276], [3.112, 3.59, 5.275], [-3.111, 3.587, 5.294], [-1.551, 6.276, 5.28], [-1.547, 0.901, 5.297], [-0.007, 3.591, 5.273], [1.554, 6.269, 5.298], [-0.023, 3.597, 7.142], [3.12, 3.602, 7.146], [-6.209, 3.569, 7.148], [-1.548, 6.278, 7.152], [-3.12, 3.589, 7.176], [1.557, 6.255, 7.183], [-1.537, 0.91, 7.183], [1.548, 2.694, 7.703], [-4.669, 2.668, 7.797], [-3.1, 5.395, 7.793], [3.135, 5.382, 7.801], [-1.564, 2.713, 7.804], [-1.537, 8.056, 7.805], [-0.018, 5.372, 7.811], [1.523, 2.718, 9.524], [-4.683, 2.561, 9.668], [-3.066, 5.438, 9.658], [3.221, 5.411, 9.684], [-1.618, 2.76, 9.686], [-1.524, 8.032, 9.685], [-0.059, 5.368, 9.696], [1.572, 6.152, 10.292], [-3.212, 3.622, 10.306], [-1.448, 0.978, 10.308], [3.052, 3.569, 10.322], [-6.206, 3.649, 10.337], [0.036, 3.55, 10.37], [-1.561, 6.28, 10.451], [-4.651, 4.45, 11.613], [-0.11, 1.77, 11.836], [1.603, 4.674, 11.84], [-1.712, 6.237, 12.789], [3.755, 5.195, 13.716], [-5.822, 2.868, 13.735], [-0.421, 3.837, 13.759], [-3.019, 2.846, 13.898], [2.507, 2.801, 14.248], [1.206, 5.783, 14.974], [-0.371, 1.185, 15.003], [-1.504, 4.206, 16.527], [-5.006, 3.482, 16.641], [1.296, 3.222, 16.678], [-2.83, 1.73, 16.547], [-1.006, 6.96, 16.594], [3.952, 4.206, 16.636], [-0.348, 1.266, 17.99], [1.207, 5.759, 17.983], [-0.439, 3.811, 19.433], [-3.065, 2.853, 19.441], [3.714, 5.295, 19.441], [-5.863, 2.758, 19.432], [-1.904, 6.186, 19.44], [2.38, 2.83, 19.458], [-0.347, 1.277, 20.871], [1.204, 5.747, 20.866], [-1.538, 4.188, 22.288], [-4.993, 3.512, 22.303], [1.282, 3.209, 22.323], [-2.849, 1.715, 22.299], [-1.036, 6.944, 22.282], [3.929, 4.17, 22.294], [-0.354, 1.259, 23.751], [1.215, 5.753, 23.743]]}, "structure_relaxed_in_r2scan": {"lattice_angstrom": [[6.212, 5.38, 0.0], [-7.765, 2.69, 0.0], [-0.718, -2.822, 40.528]], "species": ["Sc", "Sc", "Sc", "Si", "Si", "Si", "Sc", "Sc", "Al", "Sc", "Sc", "Si", "Si", "Si", "Sc", "Al", "Al", "Al", "Al", "Al", "Al", "N", "N", "N", "N", "N", "N", "N", "Al", "Al", "Al", "Al", "Al", "Al", "Al", "N", "N", "N", "N", "N", "N", "N", "Al", "Al", "Al", "Al", "Al", "Al", "Al", "N", "N", "N", "N", "N", "N", "N", "Al", "Al", "Al", "Al", "Al", "Al", "Al", "N", "N", "N", "N", "N", "N", "N", "Al", "Al", "Al", "Al", "Al", "Al", "Al", "N", "N", "N", "N", "N", "N", "N", "Al", "Al", "Al", "Al", "Al", "Al", "Al", "N", "N", "N", "N", "N", "N", "N", "Al", "Al", "Al", "Al", "Al", "Al", "Al", "N", "N", "N", "N", "N", "N", "N", "Al", "Al", "Al", "Al", "Al", "Al", "Al", "N", "N", "N", "N", "N", "N", "N", "Al", "Al", "Al", "Al", "Al", "Al", "Al", "N", "N", "N", "N", "N", "N", "N", "Sc", "Sc", "Sc", "Sc", "Si", "Si", "Si", "Sc", "Sc", "Sc", "Sc", "Sc", "Sc", "Si", "Si", "Si", "Sc", "Sc", "Sc", "Si", "Sc", "Si", "Si", "Sc", "Sc", "Sc", "Sc", "Sc", "Sc", "Si", "Si", "Si", "Sc", "Sc", "Sc"], "cartesian_positions_angstrom": [[0.244, 0.869, -15.381], [2.964, 5.528, -15.334], [-2.506, 5.505, -15.322], [0.174, 6.504, -15.319], [-1.925, 2.612, -15.278], [2.451, 2.732, -15.207], [-4.394, 2.987, -13.678], [0.208, 4.081, -13.701], [-1.25, 7.035, -13.03], [-1.587, 1.237, -12.745], [3.328, 3.483, -12.61], [2.07, 5.846, -12.63], [1.122, 1.634, -12.702], [-2.237, 4.46, -12.45], [-0.019, 5.415, -10.57], [-7.754, 2.692, -10.358], [3.081, 5.413, -10.315], [1.479, 2.58, -10.304], [-1.585, 2.798, -10.215], [-4.629, 2.681, -10.212], [-3.024, 5.336, -10.19], [-1.555, 0.948, -9.789], [3.092, 3.545, -9.854], [0.015, 3.533, -9.652], [1.605, 6.31, -9.602], [-6.197, 3.527, -9.63], [-1.607, 6.353, -9.586], [-3.136, 3.584, -9.553], [-1.545, 0.906, -7.812], [3.106, 3.576, -7.824], [0.007, 3.595, -7.766], [1.545, 6.273, -7.743], [-1.546, 6.295, -7.735], [-6.212, 3.571, -7.743], [-3.121, 3.578, -7.685], [3.123, 5.364, -7.218], [1.568, 2.694, -7.195], [-1.546, 2.682, -7.173], [-3.118, 5.391, -7.174], [-0.014, 0.022, -7.16], [-0.003, 5.376, -7.152], [-4.67, 2.678, -7.127], [-4.664, 2.686, -5.246], [-3.112, 5.388, -5.27], [-1.547, 2.683, -5.269], [-0.0, 5.376, -5.262], [-0.007, 0.009, -5.266], [1.56, 2.693, -5.281], [3.113, 5.373, -5.291], [-6.216, 3.592, -4.678], [3.105, 3.59, -4.683], [-3.102, 3.589, -4.686], [-1.554, 6.28, -4.683], [-1.56, 0.895, -4.68], [0.004, 3.581, -4.683], [1.56, 6.267, -4.682], [-6.212, 3.586, -2.781], [3.106, 3.586, -2.781], [-3.106, 3.586, -2.781], [-1.553, 6.276, -2.781], [-1.553, 0.897, -2.781], [0.0, 3.586, -2.781], [1.553, 6.276, -2.781], [-4.659, 2.69, -2.193], [-3.106, 5.38, -2.193], [-1.553, 2.69, -2.193], [0.0, 5.38, -2.193], [0.0, 0.0, -2.193], [1.553, 2.69, -2.193], [3.106, 5.38, -2.193], [-4.659, 2.69, -0.294], [-3.106, 5.38, -0.294], [-1.553, 2.69, -0.294], [0.0, 5.38, -0.294], [0.0, 0.0, -0.294], [1.553, 2.69, -0.294], [3.106, 5.38, -0.294], [-6.212, 3.586, 0.294], [3.106, 3.586, 0.294], [-3.106, 3.586, 0.294], [-1.553, 6.276, 0.294], [-1.553, 0.897, 0.294], [0.0, 3.586, 0.294], [1.553, 6.276, 0.294], [-6.212, 3.586, 2.193], [3.106, 3.586, 2.193], [-3.106, 3.586, 2.193], [-1.553, 6.276, 2.193], [-1.553, 0.897, 2.193], [0.0, 3.586, 2.193], [1.553, 6.276, 2.193], [-4.659, 2.69, 2.781], [-3.106, 5.38, 2.781], [-1.553, 2.69, 2.781], [0.0, 5.38, 2.781], [0.0, 0.0, 2.781], [1.553, 2.69, 2.781], [3.106, 5.38, 2.781], [-4.657, 2.683, 4.681], [-3.105, 5.379, 4.689], [-1.561, 2.69, 4.68], [-0.0, 5.382, 4.686], [-0.001, 0.001, 4.687], [1.553, 2.691, 4.678], [3.111, 5.386, 4.681], [-6.206, 3.585, 5.259], [3.104, 3.595, 5.26], [-3.113, 3.583, 5.278], [-1.552, 6.278, 5.271], [-1.551, 0.904, 5.281], [-0.006, 3.583, 5.256], [1.558, 6.27, 5.278], [-0.023, 3.586, 7.146], [3.11, 3.608, 7.154], [-6.202, 3.575, 7.151], [-1.549, 6.281, 7.184], [-3.125, 3.582, 7.188], [1.566, 6.255, 7.188], [-1.543, 0.918, 7.194], [1.547, 2.693, 7.7], [-4.675, 2.664, 7.784], [-3.126, 5.384, 7.722], [3.137, 5.382, 7.796], [-1.565, 2.717, 7.795], [-1.538, 8.09, 7.738], [0.008, 5.358, 7.735], [1.524, 2.713, 9.552], [-4.696, 2.562, 9.691], [-3.065, 5.44, 9.608], [3.217, 5.407, 9.724], [-1.611, 2.764, 9.722], [-1.529, 8.032, 9.644], [-0.06, 5.378, 9.637], [1.563, 6.148, 10.279], [-3.222, 3.631, 10.264], [-1.443, 0.976, 10.295], [3.057, 3.564, 10.297], [-6.205, 3.648, 10.325], [0.037, 3.568, 10.344], [-1.554, 6.283, 10.144], [-4.591, 4.51, 11.629], [-0.032, 1.666, 11.881], [1.448, 4.629, 11.85], [-2.001, 6.068, 13.836], [3.546, 5.1, 13.845], [-5.954, 2.763, 13.793], [-0.521, 3.671, 13.896], [-3.144, 2.686, 14.002], [2.28, 2.697, 14.241], [1.051, 5.702, 15.106], [-0.508, 1.073, 15.14], [-1.67, 4.068, 16.666], [-5.159, 3.394, 16.752], [1.108, 3.11, 16.743], [-2.991, 1.598, 16.656], [-1.172, 6.823, 16.616], [3.773, 4.063, 16.75], [-0.506, 1.136, 18.085], [1.039, 5.647, 18.078], [-0.584, 3.688, 19.524], [-3.218, 2.747, 19.548], [3.559, 5.176, 19.547], [-6.025, 2.638, 19.532], [-2.08, 6.063, 19.541], [2.241, 2.717, 19.558], [-0.488, 1.179, 20.968], [1.03, 5.608, 20.97], [-1.706, 4.075, 22.398], [-5.14, 3.395, 22.389], [1.118, 3.096, 22.444], [-3.012, 1.609, 22.402], [-1.19, 6.839, 22.383], [3.776, 4.058, 22.386], [-0.502, 1.139, 23.863], [1.041, 5.66, 23.869]]}}], "notes_on_the_results": {"notes": ["in its cell the two crystals have mixed, so the interface isn't abrupt: the barrier there is that of the mixed layer found, and not of the contact's own crystal and face, and the interface energy includes the heat of that reaction, as far as this thin cell and short search let it go", "the search could add or remove atoms at the chemical potentials given, as if from a reservoir, and the interface energy includes what that gained; had the two crystals been their only source, with pure elements left over, the same cells would give 1.69 J/m², or less if those elements reacted in turn"]}, "run_times": ["structure search with the learned potential PET-MAD (175 atoms): 801 s on 16 vCPUs (AMD EPYC).", "r²SCAN relaxation in our DFT code (175 atoms): 448 s on 16 vCPUs (Intel Xeon).", "r²SCAN single point in our DFT code (175 atoms): 719 s on 16 vCPUs (Intel Xeon)."]}